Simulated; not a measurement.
{"material": "amorphous SiO₂/largely crystalline HfO₂ with an oxide layer of 75% Ti and 25% Te", "family": "dipole layers between amorphous silica and largely crystalline hafnia", "design": {"dopant": "Ti", "codopant": "Te", "share": 25}, "added_cations_1e14_per_cm2": {"Te": 1.81, "Ti": 5.44}, "method": "Learned potentials made this structure. NEP89 quenched the two films, and PET-MAD relaxed them, and then, with every mass set to 25 u, melted the middle of the stack at 5000 K, held it at 3200 K for 4.5 ps, cooled it to 1400 K in 9 ps and then to 100 K, and relaxed it. r²SCAN at 500 eV (PAW, Γ point, dipole correction) then relaxed it for up to 12 steps, towards 0.12 eV/Å. Atoms tagged 0 stayed where the potentials put them, and those tagged 2 moved as one body. The undoped stacks' and crystalline oxides' values were calculated beforehand in the DFT code, with the same PAW files. A threshold shift is the vacuum step of a blank, which is the same stack with a layer of HfO₂, less this stack's.", "check_against_measurements": "This method missed its check: for six elements, differences between mean shifts were 0.32 V off, where 0.25 was allowed and predicting no change gives 0.44. That supports a large change's direction, and not its size. The other quantities are unchecked. No measured shift was compared for Te. Measured with Ti alone, in other stacks: about +0.25 V for 1 nm of its oxide (Maeng et al., Applied Physics Letters 96, 082905, 2010).", "limits": "There is no silicon channel, gate metal or fixed charge, and the layer was put at the interface by hand. The potentials have no explicit long-range electrostatics. PET-MAD's energies favour large dipoles more than r²SCAN's do, so it probably exaggerates differences between layers. The slab's free faces can set its gap. The melt's height is fixed by an assumed volume for each oxide, which the added thickness mostly repeats.", "note": "This is one small glass. Its step scatters from glass to glass by 0.6 to 1.2 V, depending on the layer, so only the mean of many is a prediction. A state's shares are as the DFT code divides it among the atoms, and another division would give other shares.", "zero_of_the_shifts": "The blank only adds HfO₂ to HfO₂, which should shift nothing, yet its vacuum step lies 0.26 ± 0.05 V from that of the stack with no layer, for an unknown cause. So the zero of these shifts is unsure by about that much, and those from the blank were mostly more negative than the measured ones.", "threshold_shift_of_all_cells_V": {"mean": -0.373, "standard_error": 0.063, "cells": 126, "mean_from_the_stack_with_no_layer": -0.104}, "r2SCAN": {"vacuum_step_hafnia_less_silica_eV": -1.666, "slab_gap_eV": 3.252, "highest_filled_state_shares": {"O": 0.95, "Si": 0.0, "Hf": 0.04, "Te": 0.0, "Ti": 0.0}, "lowest_empty_state_shares": {"O": 0.38, "Si": 0.02, "Hf": 0.01, "Te": 0.41, "Ti": 0.19}, "threshold_shift_V": 0.173, "largest_force_left_eV_per_angstrom": 0.105, "dopants": {"Te": {"effective_coordination_number": 2.93, "oxygen_bond_angstrom": 1.882, "share_of_its_oxygens_on_Si": 0.33, "share_of_its_oxygens_on_Hf": 0.67}, "Ti": {"effective_coordination_number": 4.29, "oxygen_bond_angstrom": 1.851, "share_of_its_oxygens_on_Si": 0.33, "share_of_its_oxygens_on_Hf": 0.48}}, "Si_O_Si_bridges": 44, "oxygens_on_one_Si": 9, "O_O_bonds": 0}, "HSE06_on_that_structure": {"vacuum_step_hafnia_less_silica_eV": -1.741, "slab_gap_eV": 4.336}, "structure_from_the_learned_potentials": {"cell_angstrom": [10.5, 10.5, 29.0], "elements": "O Si Si O O Si Si O O Si O O Si O O O O O Si O O O O O O O O O Si O O Si O O O Si Si O O O Si O O O Si O O Si O O Si Si Si O Si O O O O Si O O Si Si Si O Si Si O O O O Hf Hf O Hf Hf O O O Hf Hf O O O O O O O O O O Hf O O O Hf Hf Hf O O O O O O Hf O Hf O O O O O O O O O Hf Hf Hf O O O Hf O O O Hf O O Hf Hf Hf O O Hf O O Hf O O Hf O Hf Te O O Ti Ti O O O O Ti O Ti O O Te O O Ti Ti O O O O O", "tags": "100010111110100100110000101010101110111100001000010111000110101000100110121112112212122212122221121221112221121211222221211111121211212222111122111111111111111111111111", "positions_angstrom": [[3.302, 2.854, 12.109], [2.773, 7.508, 6.013], [5.548, 6.995, 6.817], [3.584, 1.217, 7.758], [2.202, 1.796, 9.894], [3.217, 6.475, 8.523], [10.404, 4.888, 10.477], [3.219, 9.913, 12.752], [3.875, 10.35, 10.142], [4.367, 9.68, 11.561], [8.443, 2.407, 9.166], [2.497, 7.604, 7.612], [10.097, 10.245, 14.615], [8.548, 8.969, 5.855], [0.393, 4.509, 6.591], [9.085, 9.106, 15.203], [6.854, 7.806, 7.329], [10.115, 5.268, 8.954], [3.662, 1.268, 9.362], [4.708, 8.103, 11.432], [9.142, 8.653, 8.425], [6.147, 5.694, 6.055], [2.276, 0.732, 5.625], [8.913, 0.657, 7.392], [1.344, 4.149, 10.604], [10.33, 0.14, 5.248], [9.858, 0.236, 13.082], [8.212, 4.478, 7.299], [9.791, 9.855, 11.688], [4.796, 1.503, 5.475], [9.28, 3.922, 11.141], [2.027, 4.667, 6.545], [2.724, 6.736, 10.038], [10.166, 10.391, 10.141], [4.77, 2.371, 9.788], [0.05, 9.358, 8.845], [5.382, 3.866, 9.553], [6.914, 2.093, 16.493], [5.729, 10.495, 11.927], [0.024, 6.27, 11.244], [6.69, 4.342, 6.756], [7.545, 0.778, 5.131], [4.416, 7.71, 5.861], [2.776, 3.269, 6.135], [7.163, 0.247, 11.224], [5.593, 3.934, 7.898], [2.401, 5.958, 5.577], [9.656, 5.201, 7.407], [9.346, 6.672, 6.796], [7.708, 1.755, 11.615], [8.824, 0.057, 5.86], [1.94, 2.774, 11.124], [1.068, 7.516, 11.134], [0.916, 8.26, 9.669], [1.202, 10.078, 5.953], [2.55, 5.073, 8.033], [4.798, 6.534, 8.177], [6.224, 5.295, 16.604], [4.528, 5.01, 10.297], [6.364, 1.635, 5.888], [6.79, 3.953, 10.358], [6.475, 1.238, 7.471], [8.055, 3.006, 10.627], [3.366, 1.736, 6.242], [7.773, 1.135, 8.454], [0.888, 9.844, 7.543], [2.76, 9.541, 14.302], [8.456, 7.984, 7.121], [6.737, 3.186, 5.643], [1.215, 9.913, 14.646], [7.14, 0.184, 9.6], [1.851, 8.677, 5.359], [4.744, 3.034, 19.754], [4.617, 2.227, 23.443], [9.856, 9.884, 20.207], [8.315, 3.384, 19.735], [1.077, 8.45, 19.717], [2.866, 1.079, 23.867], [8.23, 4.927, 18.425], [6.223, 9.875, 20.089], [2.864, 10.145, 22.339], [6.369, 10.143, 22.338], [6.088, 8.035, 15.56], [4.617, 3.48, 21.861], [3.91, 9.276, 17.966], [6.369, 8.77, 23.808], [9.867, 8.77, 23.819], [8.128, 8.732, 21.856], [6.464, 7.395, 20.097], [2.864, 6.332, 23.868], [4.104, 5.641, 13.105], [4.617, 0.756, 22.052], [9.864, 4.89, 22.344], [8.116, 6.008, 22.048], [6.368, 1.078, 23.866], [2.889, 9.87, 20.237], [7.977, 8.801, 19.643], [4.616, 7.478, 23.44], [2.838, 5.903, 18.55], [1.108, 8.732, 21.856], [8.119, 3.482, 21.859], [9.46, 6.444, 16.511], [6.27, 4.615, 20.13], [4.664, 1.461, 18.277], [1.116, 0.759, 22.05], [2.863, 4.891, 22.346], [4.615, 6.005, 22.053], [1.227, 3.254, 19.754], [9.959, 2.088, 20.13], [6.368, 3.52, 23.814], [2.963, 2.063, 20.07], [8.119, 0.759, 22.047], [0.561, 6.058, 14.212], [9.727, 7.437, 19.667], [1.115, 3.481, 21.864], [2.862, 8.771, 23.807], [6.366, 6.33, 23.866], [8.119, 2.226, 23.441], [6.366, 4.892, 22.343], [6.533, 6.06, 18.59], [4.618, 8.73, 21.856], [4.261, 4.132, 18.054], [2.835, 7.332, 20.053], [2.524, 6.184, 14.2], [1.159, 4.606, 18.224], [10.006, 4.659, 20.205], [8.078, 6.646, 14.412], [8.118, 7.478, 23.439], [9.05, 3.846, 15.164], [9.862, 3.518, 23.817], [10.06, 0.736, 18.636], [2.854, 0.554, 18.622], [1.113, 7.479, 23.44], [2.91, 4.618, 20.174], [9.863, 6.326, 23.868], [9.867, 10.14, 22.341], [9.866, 1.075, 23.869], [1.114, 6.006, 22.052], [4.614, 8.414, 19.771], [3.352, 5.689, 16.193], [3.114, 8.041, 14.822], [10.064, 5.908, 18.399], [2.866, 3.521, 23.819], [1.116, 2.225, 23.446], [2.363, 2.327, 13.722], [6.031, 10.154, 16.85], [2.242, 3.978, 14.501], [6.527, 0.989, 17.928], [9.477, 5.63, 14.891], [3.764, 10.378, 15.293], [1.297, 1.843, 18.222], [9.106, 2.518, 17.875], [0.27, 8.637, 12.055], [8.683, 2.401, 16.12], [2.254, 7.108, 12.275], [7.895, 7.807, 15.817], [0.967, 2.24, 12.375], [1.258, 7.109, 18.139], [4.709, 4.343, 16.187], [9.812, 1.021, 15.619], [7.629, 7.689, 17.846], [4.746, 9.093, 16.265], [3.965, 6.409, 11.465], [8.174, 10.473, 18.328], [4.666, 6.826, 18.363], [6.667, 2.188, 19.513], [1.085, 9.87, 18.285], [8.184, 9.577, 11.666]]}, "structure_after_r2SCAN": {"cell_angstrom": [10.5, 10.5, 29.0], "elements": "O Si Si O O Si Si O O Si O O Si O O O O O Si O O O O O O O O O Si O O Si O O O Si Si O O O Si O O O Si O O Si O O Si Si Si O Si O O O O Si O O Si Si Si O Si Si O O O O Hf Hf O Hf Hf O O O Hf Hf O O O O O O O O O O Hf O O O Hf Hf Hf O O O O O O Hf O Hf O O O O O O O O O Hf Hf Hf O O O Hf O O O Hf O O Hf Hf Hf O O Hf O O Hf O O Hf O Hf Te O O Ti Ti O O O O Ti O Ti O O Te O O Ti Ti O O O O O", "tags": "100010111110100100110000101010101110111100001000010111000110101000100110121112112212122212122221121221112221121211222221211111121211212222111122111111111111111111111111", "positions_angstrom": [[3.549, 3.12, 12.081], [2.773, 7.508, 6.013], [5.548, 6.995, 6.817], [3.584, 1.217, 7.758], [2.404, 1.662, 10.142], [3.217, 6.475, 8.523], [10.532, 4.87, 10.442], [3.451, 9.99, 12.457], [4.193, 10.307, 9.928], [4.643, 9.7, 11.365], [8.435, 2.433, 9.134], [2.497, 7.604, 7.612], [10.589, 10.619, 14.411], [8.548, 8.969, 5.855], [0.393, 4.509, 6.591], [9.573, 9.532, 15.038], [6.854, 7.806, 7.329], [10.115, 5.268, 8.954], [3.784, 1.26, 9.35], [5.009, 8.135, 11.183], [9.142, 8.653, 8.425], [6.147, 5.694, 6.055], [2.276, 0.732, 5.625], [8.913, 0.657, 7.392], [1.414, 4.019, 10.428], [10.33, 0.14, 5.248], [10.276, 0.439, 12.858], [8.212, 4.478, 7.299], [10.052, 9.881, 11.639], [4.796, 1.503, 5.475], [9.365, 3.962, 11.12], [2.027, 4.667, 6.545], [2.751, 6.764, 10.041], [10.293, 10.429, 10.088], [4.88, 2.37, 9.778], [0.05, 9.358, 8.845], [5.448, 3.875, 9.546], [7.522, 2.675, 16.212], [5.95, 10.49, 11.908], [0.33, 6.199, 11.279], [6.69, 4.342, 6.756], [7.545, 0.778, 5.131], [4.416, 7.71, 5.861], [2.776, 3.269, 6.135], [7.388, 0.267, 11.243], [5.593, 3.934, 7.898], [2.401, 5.958, 5.577], [9.656, 5.201, 7.407], [9.346, 6.672, 6.796], [7.847, 1.804, 11.6], [8.824, 0.057, 5.86], [2.135, 2.834, 11.203], [1.317, 7.5, 11.038], [0.91, 8.21, 9.597], [1.202, 10.078, 5.953], [2.55, 5.073, 8.033], [4.798, 6.534, 8.177], [7.005, 5.938, 16.143], [4.546, 5.019, 10.221], [6.364, 1.635, 5.888], [6.845, 3.999, 10.371], [6.475, 1.238, 7.471], [8.132, 3.06, 10.601], [3.366, 1.736, 6.242], [7.773, 1.135, 8.454], [0.888, 9.844, 7.543], [3.184, 9.848, 14.058], [8.456, 7.984, 7.121], [6.737, 3.186, 5.643], [1.682, 10.271, 14.468], [7.286, 0.15, 9.626], [1.851, 8.677, 5.359], [5.467, 3.553, 19.334], [5.343, 2.787, 22.973], [10.581, 10.435, 19.713], [9.027, 3.902, 19.288], [1.762, 9.001, 19.237], [3.592, 1.639, 23.397], [8.901, 5.486, 18.072], [6.908, 10.454, 19.524], [3.589, 10.705, 21.87], [7.095, 10.703, 21.868], [6.573, 8.477, 15.134], [5.342, 4.04, 21.391], [4.62, 9.837, 17.535], [7.094, 9.33, 23.338], [10.592, 9.329, 23.349], [8.853, 9.292, 21.386], [7.172, 7.95, 19.706], [3.59, 6.891, 23.398], [4.562, 5.888, 13.021], [5.342, 1.316, 21.582], [10.59, 5.45, 21.874], [8.842, 6.568, 21.578], [7.093, 1.638, 23.396], [3.596, 10.418, 19.778], [8.692, 9.339, 19.172], [5.342, 8.038, 22.97], [3.54, 6.45, 18.104], [1.834, 9.292, 21.386], [8.844, 4.042, 21.389], [9.882, 6.83, 16.121], [6.966, 5.144, 19.729], [5.347, 1.987, 17.863], [1.841, 1.319, 21.581], [3.589, 5.451, 21.876], [5.341, 6.565, 21.583], [1.935, 3.794, 19.28], [10.68, 2.615, 19.631], [7.094, 4.08, 23.344], [3.65, 2.609, 19.618], [8.844, 1.319, 21.578], [1.067, 6.465, 14.122], [10.406, 7.985, 19.163], [1.841, 4.041, 21.394], [3.588, 9.331, 23.338], [7.092, 6.89, 23.397], [8.844, 2.786, 22.972], [7.092, 5.452, 21.873], [7.196, 6.584, 18.23], [5.343, 9.29, 21.386], [5.182, 4.695, 17.65], [3.513, 7.892, 19.587], [3.007, 6.542, 14.12], [1.875, 5.143, 17.749], [10.741, 5.198, 19.731], [8.618, 7.162, 13.949], [8.844, 8.038, 22.969], [9.508, 4.236, 14.618], [10.588, 4.078, 23.348], [10.77, 1.285, 18.1], [3.545, 1.11, 18.181], [1.839, 8.039, 22.971], [3.637, 5.156, 19.7], [10.589, 6.886, 23.398], [10.592, 10.7, 21.872], [10.592, 1.635, 23.399], [1.84, 6.566, 21.582], [5.306, 8.959, 19.322], [4.092, 6.147, 15.926], [3.586, 8.413, 14.67], [10.755, 6.42, 17.94], [3.592, 4.08, 23.349], [1.841, 2.785, 22.976], [2.779, 2.713, 13.806], [6.703, 10.745, 16.281], [2.69, 4.394, 14.48], [7.165, 1.424, 17.574], [9.907, 6.044, 14.487], [4.253, 10.811, 14.841], [2.015, 2.399, 17.722], [9.834, 3.142, 17.41], [0.522, 8.648, 11.983], [9.254, 2.886, 15.728], [2.593, 7.258, 12.203], [8.371, 8.206, 15.441], [1.266, 2.56, 12.611], [1.939, 7.641, 17.666], [5.534, 4.908, 15.777], [10.409, 1.437, 15.38], [8.216, 8.252, 17.441], [5.382, 9.658, 15.826], [4.215, 6.501, 11.361], [8.875, 11.022, 17.871], [5.364, 7.38, 17.96], [7.38, 2.717, 19.093], [1.797, 10.414, 17.804], [8.438, 9.649, 11.741]]}, "run_times": ["melt and quench of 2 cells with the learned potential PET-MAD, 64 runs (168 atoms): 2,744 to 5,994 s each on 4 vCPUs (AMD EPYC, Intel Xeon).", "r²SCAN relaxation, 128 runs (168 atoms): 97 to 1,153 s each on 16 vCPUs (AMD EPYC, Intel Xeon).", "HSE06 single point, 4 runs (168 atoms): 422 to 689 s each on 16 vCPUs (AMD EPYC, Intel Xeon)."]}